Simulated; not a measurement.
{"material": "TiN(001) on SiC(110) (zinc blende structure)", "family": "metal films on covalent crystals", "design": {"metal": "TiN(001)", "substrate": "SiC(110)"}, "interface": "TiN(001) on SiC(110) (zinc blende structure)", "metal_structure": "rock salt", "model": "A clean film on a clean face, at 0 K. It is strained to a common cell with at least six of its atoms to a layer, and never to a smaller one or a multiple of that, even where the two lattices match, so it usually meets the face at many different sites. The work of adhesion is the work to part them, or twice the metal's surface energy if that is less. The contact angle follows from it by the Young–Dupré equation.", "method": "r²SCAN+rVV10 with PAW at 450 eV, in the DFT code. The learned potential PET-MAD searched for the face's reconstruction and the film's placing, and DFT relaxed the lowest that it found, with the ceramic's lower half held and the film's outer layers rigid. There is no dipole correction. Each material's crystal and surface energy, and an insulator's band edges, were calculated once beforehand, and aren't among this design's timed runs.", "check_against_measurements": {"summary": "This method failed its check. The work of adhesion was compared with published wetting, mostly read at second hand. Nearly all is of liquid drops, whose works were divided by 0.78, the median ratio of the liquids' measured tensions to the calculated surface energies. On 27 pairs, changes were 0.65 J/m² off, where 0.45 was allowed and predicting none gives 0.61, and the values were 0.7 J/m² too high on average, perhaps because the measured faces were oxidised. Changes of metal on one crystal were 0.44 off, against 0.70, and changes of crystal 0.92, against 0.36. The angle was not scored, and the height and the barrier are unchecked. Only six of the listed crystals were compared, and no film of Sb, Bi or a compound.", "properties": {}}, "warnings": ["A barrier below about 1 eV may be no barrier at all, since r²SCAN's Fermi level stops near its own conduction edge, which lies up to 0.8 eV below HSE06's.", "The film is perfectly ordered, and none of its elements is let gather at a face. Its contact angle is only formal."], "caution": "Some of these results are doubtful; see the notes after them.", "work_of_adhesion_J_per_m2": 1.75, "work_to_part_J_per_m2": 1.75, "work_to_part_before_sides_relax_J_per_m2": 3.97, "work_to_part_by_PET_MAD_J_per_m2": 1.01, "contact_angle_degrees": 91, "metal_surface_energy_J_per_m2": 1.78, "ceramic_surface_energy_mean_of_both_faces_J_per_m2": 3.4, "first_layer_above_highest_ceramic_atom_angstrom": 2.23, "first_layer_to_nearest_ceramic_atom": {"N–C": {"least_angstrom": 2.71, "mean_angstrom": 2.91}, "N–Si": {"least_angstrom": 1.89, "mean_angstrom": 2.8}, "Ti–C": {"least_angstrom": 2.1, "mean_angstrom": 2.73}, "Ti–Si": {"least_angstrom": 2.52, "mean_angstrom": 2.7}}, "in_the_top_angstrom_of_a_cell_of_the_bare_face": "1 C and 1 Si", "area_angstrom2": 53.6, "film_principal_strains": [0.0299, -0.029], "angle_as_laid_between_film_shortest_in_plane_bond_and_face_shortest_repeat_degrees": 0.0, "k_mesh": [6, 2, 1], "electron_barrier_with_HSE06_edges_eV": 0.69, "ceramic_HSE06_gap_on_its_mesh_eV": 2.22, "barrier_range_over_the_middle_atoms_eV": 0.23, "barrier_definition": "The bulk's HSE06 conduction edge, lined up on the electrostatic potential at the slab's middle atoms, less the slab's r²SCAN+rVV10 Fermi level. The range is the span of those atoms' line-ups. That span is between single sites of a thin, relaxed slab, and isn't the mean's error. In 173 test designs the innermost atoms alone moved the mean by at most about 0.25 eV.", "bulk_HSE06_and_r2SCAN_edges_seconds_on_16_CPUs": 9, "structure_relaxed_by_PET_MAD": {"cell_angstrom": [[0.0, 4.352, 0.0], [-12.308, 0.0, 0.0], [0.0, 0.0, 27.51]], "elements": ["C", "C", "C", "C", "Si", "Si", "Si", "Si", "C", "C", "C", "C", "Si", "Si", "Si", "Si", "C", "C", "C", "C", "Si", "Si", "Si", "Si", "C", "C", "C", "C", "Si", "Si", "Si", "Si", "C", "C", "C", "C", "Si", "Si", "Si", "Si", "C", "C", "C", "C", "Si", "Si", "Si", "Si", "Ti", "Ti", "Ti", "Ti", "Ti", "Ti", "N", "N", "N", "N", "N", "N", "Ti", "Ti", "Ti", "Ti", "Ti", "Ti", "N", "N", "N", "N", "N", "N", "Ti", "Ti", "Ti", "Ti", "Ti", "Ti", "N", "N", "N", "N", "N", "N", "Ti", "Ti", "Ti", "Ti", "Ti", "Ti", "N", "N", "N", "N", "N", "N"], "positions_angstrom": [[-7.686, 3.303, 5.5], [-4.609, 3.303, 5.5], [-1.532, 3.303, 5.5], [-10.763, 3.303, 5.5], [-9.224, 4.153, 5.724], [-6.147, 4.153, 5.724], [-3.07, 4.153, 5.724], [-12.301, 4.153, 5.724], [-9.228, 1.123, 7.006], [-6.15, 1.123, 7.006], [-3.073, 1.123, 7.006], [-12.304, 1.123, 7.006], [-7.689, 2.186, 6.974], [-4.612, 2.186, 6.974], [-1.535, 2.186, 6.974], [-10.766, 2.186, 6.974], [-7.693, 3.264, 8.569], [-4.616, 3.264, 8.569], [-1.539, 3.264, 8.569], [-10.77, 3.264, 8.569], [-9.231, 0.0, 8.569], [-6.154, 0.0, 8.569], [-3.077, 0.0, 8.569], [0.0, 0.0, 8.569], [-9.233, 1.073, 10.133], [-6.16, 1.102, 10.074], [-3.072, 1.101, 10.075], [0.001, 1.072, 10.133], [-7.701, 2.173, 10.098], [-4.616, 2.176, 10.078], [-1.531, 2.173, 10.099], [-10.77, 2.17, 10.13], [-7.67, 3.27, 11.659], [-4.617, 3.328, 11.568], [-1.564, 3.269, 11.66], [-10.771, 3.234, 11.705], [-9.23, -0.022, 11.726], [-6.14, 0.028, 11.621], [-3.093, 0.028, 11.622], [-12.312, -0.022, 11.729], [-9.162, 1.056, 13.255], [-6.029, 1.132, 13.089], [-3.208, 1.13, 13.09], [-12.38, 1.057, 13.257], [-7.628, 2.029, 13.054], [-4.617, 2.272, 13.057], [-1.607, 2.03, 13.06], [-10.77, 2.075, 13.228], [-6.71, 2.902, 15.622], [-4.614, 4.954, 14.98], [-10.771, 2.969, 15.741], [-8.759, 5.09, 15.478], [-14.831, 2.9, 15.618], [-12.782, 5.089, 15.48], [-4.617, 2.915, 14.78], [-14.917, 5.02, 15.688], [-8.72, 2.948, 15.645], [-6.624, 5.021, 15.689], [-12.82, 2.947, 15.648], [-10.77, 5.062, 15.737], [-6.624, 5.055, 17.73], [-4.616, 2.881, 17.922], [-10.771, 5.075, 17.802], [-8.701, 2.902, 17.783], [-14.918, 5.056, 17.728], [-12.842, 2.902, 17.781], [-6.639, 2.877, 17.701], [-4.615, 5.059, 17.774], [-10.77, 2.89, 17.794], [-8.704, 5.08, 17.728], [-14.902, 2.876, 17.7], [-12.834, 5.08, 17.727], [-6.667, 2.89, 19.897], [-4.616, 5.066, 19.897], [-10.77, 2.89, 19.897], [-8.719, 5.066, 19.897], [-14.873, 2.89, 19.897], [-12.821, 5.066, 19.897], [-4.616, 2.89, 19.897], [-14.873, 5.066, 19.897], [-8.719, 2.89, 19.897], [-6.667, 5.066, 19.897], [-12.821, 2.89, 19.897], [-10.77, 5.066, 19.897], [-6.667, 5.066, 22.01], [-4.616, 2.89, 22.01], [-10.77, 5.066, 22.01], [-8.719, 2.89, 22.01], [-14.873, 5.066, 22.01], [-12.821, 2.89, 22.01], [-6.667, 2.89, 22.01], [-4.616, 5.066, 22.01], [-10.77, 2.89, 22.01], [-8.719, 5.066, 22.01], [-14.873, 2.89, 22.01], [-12.821, 5.066, 22.01]]}, "structure_relaxed_by_DFT": {"cell_angstrom": [[0.0, 4.352, 0.0], [-12.308, 0.0, 0.0], [0.0, 0.0, 27.51]], "elements": ["C", "C", "C", "C", "Si", "Si", "Si", "Si", "C", "C", "C", "C", "Si", "Si", "Si", "Si", "C", "C", "C", "C", "Si", "Si", "Si", "Si", "C", "C", "C", "C", "Si", "Si", "Si", "Si", "C", "C", "C", "C", "Si", "Si", "Si", "Si", "C", "C", "C", "C", "Si", "Si", "Si", "Si", "Ti", "Ti", "Ti", "Ti", "Ti", "Ti", "N", "N", "N", "N", "N", "N", "Ti", "Ti", "Ti", "Ti", "Ti", "Ti", "N", "N", "N", "N", "N", "N", "Ti", "Ti", "Ti", "Ti", "Ti", "Ti", "N", "N", "N", "N", "N", "N", "Ti", "Ti", "Ti", "Ti", "Ti", "Ti", "N", "N", "N", "N", "N", "N"], "positions_angstrom": [[-7.686, 3.303, 5.5], [-4.609, 3.303, 5.5], [-1.532, 3.303, 5.5], [-10.763, 3.303, 5.5], [-9.224, 4.153, 5.724], [-6.147, 4.153, 5.724], [-3.07, 4.153, 5.724], [-12.301, 4.153, 5.724], [-9.228, 1.123, 7.006], [-6.15, 1.123, 7.006], [-3.073, 1.123, 7.006], [-12.304, 1.123, 7.006], [-7.689, 2.186, 6.974], [-4.612, 2.186, 6.974], [-1.535, 2.186, 6.974], [-10.766, 2.186, 6.974], [-7.693, 3.264, 8.569], [-4.616, 3.264, 8.569], [-1.539, 3.264, 8.569], [-10.77, 3.264, 8.569], [-9.231, 0.0, 8.569], [-6.154, 0.0, 8.569], [-3.077, 0.0, 8.569], [0.0, 0.0, 8.569], [-9.232, 1.083, 10.125], [-6.162, 1.106, 10.069], [-3.07, 1.106, 10.07], [-0.0, 1.083, 10.126], [-7.696, 2.179, 10.101], [-4.616, 2.177, 10.077], [-1.535, 2.18, 10.102], [-10.77, 2.177, 10.127], [-7.667, 3.277, 11.651], [-4.616, 3.327, 11.557], [-1.566, 3.276, 11.65], [-10.771, 3.254, 11.69], [-9.221, -0.022, 11.696], [-6.132, 0.027, 11.615], [-3.1, 0.028, 11.616], [-12.322, -0.02, 11.698], [-9.164, 1.067, 13.213], [-6.014, 1.114, 13.079], [-3.22, 1.114, 13.08], [-12.38, 1.068, 13.216], [-7.588, 2.072, 13.094], [-4.616, 2.252, 13.026], [-1.646, 2.077, 13.102], [-10.772, 2.104, 13.224], [-6.734, 2.893, 15.586], [-4.617, 4.935, 14.919], [-10.771, 2.956, 15.704], [-8.755, 5.099, 15.252], [-14.808, 2.893, 15.578], [-12.785, 5.097, 15.25], [-4.618, 2.895, 14.809], [-14.867, 5.006, 15.666], [-8.741, 2.948, 15.655], [-6.674, 5.01, 15.666], [-12.797, 2.948, 15.653], [-10.769, 5.06, 15.72], [-6.649, 5.056, 17.657], [-4.616, 2.865, 17.861], [-10.771, 5.082, 17.746], [-8.702, 2.901, 17.734], [-14.892, 5.054, 17.657], [-12.84, 2.9, 17.732], [-6.643, 2.873, 17.647], [-4.616, 5.056, 17.734], [-10.771, 2.89, 17.758], [-8.708, 5.07, 17.724], [-14.896, 2.872, 17.645], [-12.833, 5.07, 17.722], [-6.668, 2.881, 19.855], [-4.616, 5.057, 19.855], [-10.77, 2.881, 19.855], [-8.719, 5.057, 19.855], [-14.873, 2.881, 19.855], [-12.822, 5.057, 19.855], [-4.616, 2.881, 19.855], [-14.873, 5.057, 19.855], [-8.719, 2.881, 19.855], [-6.668, 5.057, 19.855], [-12.822, 2.881, 19.855], [-10.77, 5.057, 19.855], [-6.668, 5.057, 21.967], [-4.616, 2.881, 21.967], [-10.77, 5.057, 21.967], [-8.719, 2.881, 21.967], [-14.873, 5.057, 21.967], [-12.822, 2.881, 21.967], [-6.668, 2.881, 21.967], [-4.616, 5.057, 21.967], [-10.77, 2.881, 21.967], [-8.719, 5.057, 21.967], [-14.873, 2.881, 21.967], [-12.822, 5.057, 21.967]]}, "notes_on_the_results": {"known_limit": "Some atoms of the film's first layer have been pulled away from its other layers, to over 1.3 times their distance as laid. Parting the film just behind that layer wasn't calculated."}, "run_times": ["search of a film's placings with PET-MAD (96 atoms): 62 s on 16 vCPUs (AMD EPYC).", "r²SCAN+rVV10 relaxation of a slab, 5 runs (48 to 96 atoms): 34 to 242 s each on 16 vCPUs (AMD EPYC).", "r²SCAN+rVV10 levels of a slab (96 atoms): 39 s on 16 vCPUs (AMD EPYC)."]}